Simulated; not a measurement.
{"formula": "SnWO4", "space_group": "Cmmm", "property": "altermagnetism and spin splitting", "method": {"name": "r²SCAN", "program": "dft", "known_error": "Its classing of a given order agreed with a second analysis for all 137 antiferromagnets in our tests, so it is as sure as the calculated order and structure."}, "notes": ["These values belong to the calculated collinear order, which may well not be the real one, and another order would have others.", "In the calculated order, spins are opposed in all of the W–W pairs at 2.62 Å and in none at 3.33 Å. The real crystal's pattern can be another.", "The values leave out spin–orbit coupling.", "The remaining notes are on the crystal's structure and ground state.", "The ground state's two gaps alone don't show whether spin–orbit coupling has inverted the bands.", "r²SCAN can choose the wrong magnetic order, or give one to a crystal that really has none."], "caution": "The crystal's structure or ground state is in some doubt; see the notes after the results.", "structure": {"cell": {"a": 7.02, "b": 6.753, "c": 5.949}, "sites": [["Sn", "2a", 0, 0, 0], ["Sn", "2d", 0, 0, 0.5], ["W", "4l", 0, 0.5, 0.2796], ["O", "4g", 0.3085, 0, 0], ["O", "4h", 0.2834, 0, 0.5], ["O", "8n", 0, 0.2068, 0.253]], "relaxed_in": "r²SCAN", "starting_structure": "a calculated one from the Alexandria database"}, "values": {"is_altermagnet": false, "largest_spin_moment_within_a_sphere_μB": 0.3}, "ground_state": {"method": "r²SCAN", "program": "dft", "energy_above_hull_meV_per_atom": 181, "magnetic_order": "antiferromagnetic"}, "notes_on_the_results": {"notes": ["It isn't an altermagnet, since a translation takes one spin's atoms to the other's, which makes the two spins' bands the same at every k-point. None of the orders that were searched is one.", "The remaining notes are on the crystal's structure and ground state.", "The crystal's relaxation began in space group Cmmm with 6 atoms in the primitive cell, and didn't keep that symmetry.", "Another structure of this formula, a measured one (COD 9007595) in space group Pnna, lies 179 meV per atom below the crystal.", "Against the structure on which the magnetic orders were first compared, the lowest one's relaxation strains the crystal by up to 3.0% and shifts atoms by up to 0.18 Å.", "In r²SCAN, a gap as narrow as this crystal's is often half the real one, or less."]}}